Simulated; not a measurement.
{"formula": "V3O7", "space_group": "I4/mmm", "property": "electric field gradients and quadrupole couplings", "method": {"name": "r²SCAN+U (U = 1 eV on V)", "program": "dft", "known_error": "In our tests on 74 crystals, none a known magnet or with a U, 83 quadrupole couplings lay typically 10% from the measured ones, but small ones can be far off, and in four salts with nearly degenerate d orbitals Fe's Mössbauer splittings were mostly 1.6 to 3 times too large."}, "notes": ["The gradients are for atoms at rest. Vzz is the tensor's principal value of largest size. A coupling is the size of eQVzz/h, for the isotope's tabulated quadrupole moment Q (Stone, IAEA, INDC(NDS)-0833, 2021). A site's number counts its element's sites in the structure's order.", "The remaining notes are on the crystal's structure and ground state.", "r²SCAN+U can choose the wrong magnetic order, or give one to a crystal that really has none.", "A U can give moments to a compound with one d electron that really has none, as it does the metal SrVO₃, and VO₂, whose ions really pair."], "caution": "Some of these results are doubtful; see the notes after them.", "structure": {"cell": {"a": 13.966, "c": 3.577}, "sites": [["V", "2a", 0, 0, 0], ["V", "8h", 0.1829, 0.1829, 0], ["V", "8i", 0.3636, 0, 0], ["O", "2b", 0, 0, 0.5], ["O", "8h", 0.0999, 0.0999, 0], ["O", "8h", 0.2938, 0.2938, 0], ["O", "8j", 0.0939, 0.5, 0], ["O", "16l", 0.093, 0.291, 0]], "relaxed_in": "r²SCAN+U (U = 1 eV on V)", "starting_structure": "a calculated one from the Materials Project"}, "values": {"sites": {"V1": {"Vzz_1e21_V_per_m2": -7.71, "asymmetry": 0.41, "Vzz_axis": "along c (towards a neighbouring O)", "isotope": "51V", "quadrupole_coupling_size_MHz": 9.69, "highest_NQR_line_MHz": 2.04}, "V2": {"Vzz_1e21_V_per_m2": -5.72, "asymmetry": 0.69, "Vzz_axis": "along c", "isotope": "51V", "quadrupole_coupling_size_MHz": 7.19, "highest_NQR_line_MHz": 1.46}, "V3": {"Vzz_1e21_V_per_m2": 3.1, "asymmetry": 0.36, "Vzz_axis": "at right angles to c", "isotope": "51V", "quadrupole_coupling_size_MHz": 3.9, "highest_NQR_line_MHz": 0.824}, "O1": {"Vzz_1e21_V_per_m2": 0.91, "asymmetry": 0.71, "isotope": "17O", "quadrupole_coupling_size_MHz": 0.562, "highest_NQR_line_MHz": 0.156}, "O2": {"Vzz_1e21_V_per_m2": -1.84, "asymmetry": 0.06, "isotope": "17O", "quadrupole_coupling_size_MHz": 1.14, "highest_NQR_line_MHz": 0.341}, "O3": {"Vzz_1e21_V_per_m2": 3.53, "asymmetry": 0.8, "isotope": "17O", "quadrupole_coupling_size_MHz": 2.19, "highest_NQR_line_MHz": 0.597}, "O4": {"Vzz_1e21_V_per_m2": 4.98, "asymmetry": 0.48, "isotope": "17O", "quadrupole_coupling_size_MHz": 3.08, "highest_NQR_line_MHz": 0.886}, "O5": {"Vzz_1e21_V_per_m2": -3.55, "asymmetry": 0.58, "isotope": "17O", "quadrupole_coupling_size_MHz": 2.2, "highest_NQR_line_MHz": 0.624}}}, "ground_state": {"method": "r²SCAN+U", "program": "dft", "energy_above_hull_meV_per_atom": 9, "magnetic_order": "ferromagnetic", "kind_of_order_is_decided_in_this_method": false}, "notes_on_the_results": {"notes": ["By Löwdin's projections, V1's d orbitals hold 3.17 electrons, and dxy + dx²−y² − (dxz + dyz)/2 − dz² is +0.20, with z along the axis of Vzz; V2's d orbitals hold 3.17 electrons, and dxy + dx²−y² − (dxz + dyz)/2 − dz² is −0.09, with z along the axis of Vzz; V3's d orbitals hold 3.21 electrons, and dxy + dx²−y² − (dxz + dyz)/2 − dz² is +0.04, with z along the axis of Vzz. These counts move charge from anions to cations, so they compare only between sites with like neighbours, and to about 0.03 electron. A positive imbalance makes Vzz more positive, but uneven p orbitals, which aren't counted, often outweigh it.", "At O1, O2, O3, O4 and O5, a coarser mesh of k-points may change the gradient by up to a quarter, or by 0.04 × 10²¹ V/m² where it is small.", "The gradients are those of the magnetic state, whose order, uneven filling of the orbitals or slight distortion can give a site a gradient or an asymmetry that the structure's symmetry forbids. Where it makes a site's atoms differ, the largest is given. Vzz runs from −5.72 to −5.45 at V2, from −1.84 to −1.77 at O2 and from −3.35 to +3.53 at O3. An NQR line leaves out the hyperfine field of that order, which would split it.", "Where the asymmetry is near 1, Vzz's sign and axis say little.", "The remaining notes are on the crystal's structure and ground state.", "Another structure of this formula, one from the Materials Project in space group C2/c, lies 8 meV per atom below the crystal.", "The magnetic order is undecided, since the lowest states are too close to rank with confidence.", "The gap depends on the order: in r²SCAN+U and on the same k-points, another state, with opposed spins and no net moment, has a gap of 0.62 eV.", "The electrons with a U may settle in several states, and this is the lowest that a search found in this cell.", "The ground state's Fermi level lies about 1.1 eV above a gap of about 0.6 eV, with 3 electrons between them for every 30 atoms.", "The crystal comes out as a metal with its U, which suits insulators: a U favours moments, and an order of charges or orbitals that would open a gap can be missed."]}, "run_times": {"this_property": ["r²SCAN+U single point with electric field gradients, 2 runs (30 atoms, spin-polarised): 48 s (192 k-points) and 86 s (320 k-points) on 16 vCPUs (AMD EPYC).", "r²SCAN+U single point (30 atoms, 320 k-points, spin-polarised): 91 s on 16 vCPUs (AMD EPYC).", "Together these used 60 vCPU-minutes."]}}